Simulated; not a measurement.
{"material": "amorphous Si₈₇O₇C₆ at 2.470 g/cm³", "nominal_atomic_percent": {"C": 6.0, "O": 7.0, "Si": 87.0}, "how_its_cells_were_made": "Learned potentials (NEPs) cooled 6 melts of about 100 atoms (starting temperature 2200 to 2400 K) at 4.8 to 21 K/ps, at the stated density. Of several coolings of each, the amorphous one of lowest energy was annealed by the learned potential PET-MAD. The amorphous ones were 3 from NEP89 and 3 from the NEP fitted to PBEsol. VASP, in r²SCAN+rVV10 without spin, then relaxed each glass's atoms at 0 K. Springs hindered gas molecules from forming while it was hot, and O from bonding to C or H. The density is an input. So fast a quench leaves far more dangling bonds than a real film has, and the composition may really crystallise or unmix.", "cell": "Number 4 of 6. One cell's values scatter about the glass's.", "atoms_in_the_cell": {"C": 6, "O": 7, "Si": 87}, "structure": {"method": "A learned potential's quench, last relaxed in r²SCAN+rVV10 by our DFT code.", "cubic_cell_side_angstrom": 12.088, "positions_angstrom": {"C": [[1.7, 6.82, 0.84], [1.22, 8.86, 10.7], [1.19, 0.87, 2.01], [1.31, 11.96, 11.19], [3.98, 8.64, 0.06], [3.95, 11.81, 0.67]], "O": [[7.65, 11.45, 9.64], [3.55, 10.54, 10.24], [1.52, 10.76, 8.52], [8.73, 10.52, 11.87], [1.73, 10.03, 1.15], [7.89, 8.88, 10.12], [6.06, 10.4, 11.4]], "Si": [[6.4, 10.27, 3.21], [4.26, 8.57, 7.22], [9.54, 7.05, 1.55], [7.08, 7.28, 1.91], [7.59, 8.16, 8.66], [1.89, 10.53, 10.09], [2.4, 5.24, 3.56], [5.25, 12.03, 2.12], [10.7, 6.52, 11.65], [9.65, 3.2, 6.51], [4.15, 7.34, 10.73], [4.53, 10.88, 6.84], [8.2, 1.87, 12.07], [10.94, 6.31, 7.26], [10.93, 3.41, 9.73], [3.22, 11.05, 4.92], [0.83, 0.04, 7.8], [1.34, 3.33, 4.45], [5.05, 7.74, 5.14], [1.76, 8.49, 3.83], [10.8, 7.02, 5.1], [4.07, 1.41, 11.77], [4.06, 5.66, 5.06], [5.52, 5.1, 8.13], [0.85, 5.81, 11.53], [12.06, 9.88, 3.4], [4.72, 5.32, 11.73], [7.72, 4.07, 11.39], [9.43, 1.79, 8.84], [12.07, 2.33, 1.37], [10.7, 8.29, 8.4], [3.3, 5.19, 7.18], [9.29, 3.55, 4.21], [5.69, 3.91, 10.11], [0.97, 6.77, 2.57], [4.4, 1.02, 7.75], [2.08, 8.62, 0.27], [4.02, 9.12, 3.6], [4.18, 0.85, 3.99], [11.39, 8.51, 10.61], [11.59, 4.11, 7.59], [2.01, 1.61, 10.63], [5.45, 7.38, 8.79], [10.35, 10.1, 11.94], [10.1, 10.43, 7.4], [10.84, 12.06, 8.94], [8.25, 1.58, 3.62], [1.05, 11.74, 5.49], [2.28, 7.29, 7.57], [0.11, 0.1, 3.39], [11.42, 3.64, 3.26], [8.8, 10.21, 3.21], [9.02, 8.59, 4.94], [11.5, 11.95, 11.2], [6.61, 5.21, 1.01], [0.62, 3.38, 11.41], [2.46, 1.96, 2.9], [7.55, 10.3, 10.78], [5.63, 4.02, 4.59], [7.62, 0.99, 10.0], [7.72, 4.74, 7.08], [4.73, 7.95, 1.65], [8.05, 9.54, 6.81], [9.47, 5.12, 10.33], [7.4, 0.86, 5.65], [10.97, 5.93, 3.03], [2.02, 11.67, 0.84], [3.24, 5.82, 1.41], [7.19, 7.3, 4.24], [6.8, 1.63, 1.81], [1.91, 7.27, 9.88], [4.45, 10.37, 11.63], [5.35, 1.98, 5.74], [9.91, 0.19, 2.9], [5.64, 3.56, 2.32], [3.62, 3.22, 1.25], [11.7, 9.92, 5.74], [10.41, 9.14, 1.94], [2.25, 1.76, 8.27], [5.41, 1.64, 9.81], [7.66, 5.13, 4.81], [0.8, 7.93, 5.87], [6.52, 10.8, 5.58], [8.88, 6.27, 8.42], [1.65, 3.53, 6.84], [9.53, 0.89, 6.64], [10.27, 1.09, 0.7]]}}, "density": {"method": "It's an input.", "g_per_cm3": 2.47}, "pressure": {"method": "The static pressure at that density, in r²SCAN+rVV10 by our DFT code.", "known_error": "It was within 1.5 GPa of VASP's in 19 films. It depends on the quench, and isn't a prediction of a deposited film's stress.", "gpa": 1.5}, "thermal_conductivity": {"method": "Calculated by the harmonic theory of Allen and Feldman, in r²SCAN+rVV10 without spin, by our plane-wave PAW DFT code. That relaxed the cell's atoms again at its volume, to 0.003 eV/Å, and found its force constants by perturbation theory, at 500 eV and the k-point (¼, ¼, ¼). They were interpolated to 4×4×4 wavevectors. The long-ranged forces of the Born charges are left out in this cell, where the filled and empty levels at that k-point, which may be a defect's, lie within 0.5 eV, and the levels there are smeared by 0.05 eV. A mode's diffusivity sums its couplings to the others by the heat flux, and we gave that sum's delta function a Gaussian's standard deviation of 1.2 meV, which is four spacings of the lower half of the modes. The modes have Bose–Einstein statistics, and the structure is frozen at every temperature. Anharmonicity, the long free paths of sound waves, any electrons' heat and a film's interfaces are left out.", "known_error": "It failed its check, and can read far too low. For 17 films of silicon nitride, silicon and carbon at room temperature, it gave a median 0.7 of the measured value, and 0.4 to 1.0 for eight in ten. It told them apart no better than one constant does. Hydrogenated silicon came out at a third of the measured value, and a bulk diamond-like carbon at under a tenth. Three carbon films read 0.8 to 1.5 at room temperature, and 0.4 to 0.9 at 100 K.", "cautions": ["Some of these results are doubtful; see the notes after them."], "at_300_k_w_per_m_k": 0.729, "along_x_y_and_z_at_300_k_w_per_m_k": [0.771, 0.681, 0.734], "by_temperature_w_per_m_k": {"100 K": 0.423, "150 K": 0.564, "200 K": 0.647, "250 K": 0.697, "300 K": 0.729, "400 K": 0.764, "500 K": 0.781, "600 K": 0.791}, "notes_on_the_results": {"cautions": ["In this cell, halving or doubling the Gaussian changes the value at 100 K by 14%."]}}, "run_times": ["r²SCAN+rVV10 relaxation, perturbation theory and Allen–Feldman sums in our DFT code (100 atoms): 776 s on 16 vCPUs (AMD EPYC)."]}